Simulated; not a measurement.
{"formula": "Ti3SiC2", "space_group": "P6_3/mmc", "property": "magnetic order and moments", "units": {"net spin moment": "μB per formula unit"}, "notes": ["The measured volume is a single paper's, mostly at room temperature, and other papers' can differ from it by 1 or 2%.", "A ground state's magnetic order is among collinear orders.", "A ground state's net spin moment is of the spins alone.", "A hybrid's magnetic order is among a few collinear orders from r²SCAN's search.", "The starting structure is a measured one from the Crystallography Open Database, with 12 atoms in the primitive cell.", "Each ground state has the lowest of a few collinear magnetic orders, which needn't be the real crystal's.", "A method without structure_from relaxed the crystal itself. Its time sums all of its runs on this crystal, with any search of magnetic orders. A method with structure_from starts from that ground state, whose runs its time leaves out, and so does one with relaxed_again_from, which then relaxes the crystal by its own method. Runs on elements and free atoms, which many crystals share, are mostly left out too. Machines differ, so like runs' times can differ severalfold. K-points are counted before symmetry."], "calculated": {"the local density approximation": [{"method": "LDA", "program": "our DFT code", "values": {"magnetic order": "none", "net spin moment": 0.0}, "volume_above_measured_percent": -3.5, "vCPU_hours": 0.086, "longest_run": "Our DFT code, LDA relaxation (12 atoms, 432 k-points, 6 steps): 24 s on 4 vCPUs (AMD EPYC)"}], "GGAs": [{"method": "AM05", "program": "VASP 6.6.1", "values": {"magnetic order": "none", "net spin moment": 0.0}, "volume_above_measured_percent": -1.7}, {"method": "BLYP", "program": "our DFT code", "values": {"magnetic order": "none", "net spin moment": 0.0}, "volume_above_measured_percent": 5.4, "vCPU_hours": 0.094, "longest_run": "Our DFT code, BLYP relaxation (12 atoms, 432 k-points, 5 steps): 27 s on 4 vCPUs (Intel Xeon)"}, {"method": "PBE", "program": "our DFT code", "values": {"magnetic order": "none", "net spin moment": 0.0}, "volume_above_measured_percent": 1.6, "vCPU_hours": 0.092, "longest_run": "Our DFT code, PBE relaxation (12 atoms, 432 k-points, 5 steps): 30 s on 4 vCPUs (AMD EPYC)"}, {"method": "PBEsol", "program": "our DFT code", "values": {"magnetic order": "none", "net spin moment": 0.0}, "volume_above_measured_percent": -1.3, "vCPU_hours": 0.093, "longest_run": "Our DFT code, PBEsol relaxation (12 atoms, 432 k-points, 6 steps): 25 s on 4 vCPUs (AMD EPYC)"}, {"method": "revPBE", "program": "our DFT code", "values": {"magnetic order": "none", "net spin moment": 0.0}, "volume_above_measured_percent": 3.0, "vCPU_hours": 0.087, "longest_run": "Our DFT code, revPBE relaxation (12 atoms, 432 k-points, 6 steps): 25 s on 4 vCPUs (AMD EPYC)"}, {"method": "RPBE", "program": "our DFT code", "values": {"magnetic order": "none", "net spin moment": 0.0}, "volume_above_measured_percent": 3.5, "vCPU_hours": 0.097, "longest_run": "Our DFT code, RPBE relaxation (12 atoms, 432 k-points, 6 steps): 25 s on 4 vCPUs (AMD EPYC)"}], "GGAs with dispersion forces": [{"method": "BEEF-vdW", "program": "VASP 6.6.1", "values": {"magnetic order": "none", "net spin moment": 0.0}, "volume_above_measured_percent": 1.3}, {"method": "optB86b-vdW", "program": "VASP 6.6.1", "values": {"magnetic order": "none", "net spin moment": 0.0}, "volume_above_measured_percent": 0.4}, {"method": "optB88-vdW", "program": "VASP 6.6.1", "values": {"magnetic order": "none", "net spin moment": 0.0}, "volume_above_measured_percent": 1.7}, {"method": "PBE+D3", "program": "our DFT code", "values": {"magnetic order": "none", "net spin moment": 0.0}, "volume_above_measured_percent": -1.9, "vCPU_hours": 0.094, "longest_run": "Our DFT code, PBE+D3 relaxation (12 atoms, 432 k-points, 6 steps): 33 s on 4 vCPUs (Intel Xeon)"}, {"method": "rev-vdW-DF2", "program": "VASP 6.6.1", "values": {"magnetic order": "none", "net spin moment": 0.0}, "volume_above_measured_percent": 0.4}, {"method": "revPBE+D3", "program": "our DFT code", "values": {"magnetic order": "none", "net spin moment": 0.0}, "volume_above_measured_percent": -3.7, "vCPU_hours": 0.11, "longest_run": "Our DFT code, revPBE+D3 relaxation (12 atoms, 432 k-points, 7 steps): 41 s on 4 vCPUs (AMD EPYC)"}, {"method": "rVV10", "program": "VASP 6.6.1", "values": {"magnetic order": "none", "net spin moment": 0.0}, "volume_above_measured_percent": 2.9}, {"method": "vdW-DF-cx", "program": "VASP 6.6.1", "values": {"magnetic order": "none", "net spin moment": 0.0}, "volume_above_measured_percent": -0.4}, {"method": "vdW-DF2", "program": "VASP 6.6.1", "values": {"magnetic order": "none", "net spin moment": 0.0}, "volume_above_measured_percent": 7.0}, {"method": "vdW-DF3-opt2", "program": "VASP 6.6.1", "values": {"magnetic order": "none", "net spin moment": 0.0}, "volume_above_measured_percent": 0.1}], "meta-GGAs": [{"method": "LAK", "program": "VASP 6.6.1", "values": {"magnetic order": "none", "net spin moment": 0.0}, "volume_above_measured_percent": 2.4}, {"method": "MS2", "program": "VASP 6.6.1", "values": {"magnetic order": "none", "net spin moment": 0.0}, "volume_above_measured_percent": 0.4}, {"method": "OFR2", "program": "VASP 6.6.1", "values": {"magnetic order": "none", "net spin moment": 0.0}, "volume_above_measured_percent": 0.2}, {"method": "revTPSS", "program": "VASP 6.6.1", "values": {"magnetic order": "none", "net spin moment": 0.0}, "volume_above_measured_percent": -0.1}, {"method": "r²SCAN", "program": "our DFT code", "values": {"magnetic order": "none", "net spin moment": 0.0}, "volume_above_measured_percent": 0.9, "vCPU_hours": 0.15, "longest_run": "Our DFT code, r²SCAN single point (12 atoms, 288 k-points, spin-polarised, light settings): 25 s on 4 vCPUs (Intel Xeon)"}, {"method": "r²SCAN", "program": "VASP 6.6.1", "values": {"magnetic order": "none", "net spin moment": 0.0}, "volume_above_measured_percent": 1.0}, {"method": "r²SCAN+D3", "program": "our DFT code", "values": {"magnetic order": "none", "net spin moment": 0.0}, "volume_above_measured_percent": -0.6, "vCPU_hours": 0.15, "longest_run": "Our DFT code, r²SCAN+D3 single point (12 atoms, 288 k-points, spin-polarised, light settings): 26 s on 4 vCPUs (AMD EPYC)"}, {"method": "r²SCAN+D4", "program": "our DFT code", "values": {"magnetic order": "none", "net spin moment": 0.0}, "volume_above_measured_percent": 0.2, "vCPU_hours": 0.2, "longest_run": "Our DFT code, r²SCAN+D4 single point (12 atoms, 288 k-points, spin-polarised, light settings): 26 s on 4 vCPUs (AMD EPYC)"}, {"method": "r²SCAN+rVV10", "program": "our DFT code", "values": {"magnetic order": "none", "net spin moment": 0.0}, "volume_above_measured_percent": 0.4, "vCPU_hours": 0.25, "longest_run": "Our DFT code, r²SCAN+rVV10 single point (12 atoms, 128 k-points, spin-polarised): 33 s on 4 vCPUs (AMD EPYC)"}, {"method": "SCAN", "program": "VASP 6.6.1", "values": {"magnetic order": "none", "net spin moment": 0.0}, "volume_above_measured_percent": 0.3}], "hybrid functionals": [{"method": "B3LYP", "program": "our DFT code", "values": {"magnetic order": "none", "net spin moment": 0.0}, "volume_above_measured_percent": 2.2, "vCPU_hours": 2.6, "longest_run": "Our DFT code, B3LYP relaxation (12 atoms, 128 k-points, 4 steps): 3.4 min on 16 vCPUs (AMD EPYC)"}, {"method": "HSE06", "program": "our DFT code", "values": {"magnetic order": "none", "net spin moment": 0.0}, "volume_above_measured_percent": -0.7, "vCPU_hours": 1.9, "longest_run": "Our DFT code, HSE06 single point (12 atoms, 128 k-points, spin-polarised): 3.0 min on 16 vCPUs (Intel Xeon)"}, {"method": "HSE06+D3", "program": "our DFT code", "values": {"magnetic order": "none", "net spin moment": 0.0}, "volume_above_measured_percent": -4.7, "vCPU_hours": 2.6, "longest_run": "Our DFT code, HSE06+D3 single point (12 atoms, 128 k-points, spin-polarised): 4.2 min on 16 vCPUs (Intel Xeon)"}, {"method": "HSEsol", "program": "our DFT code", "values": {"magnetic order": "none", "net spin moment": 0.0}, "volume_above_measured_percent": -2.5, "vCPU_hours": 1.9, "longest_run": "Our DFT code, HSEsol relaxation (12 atoms, 128 k-points, 6 steps): 3.3 min on 16 vCPUs (Intel Xeon)"}, {"method": "PBE0", "program": "our DFT code", "values": {"magnetic order": "none", "net spin moment": 0.0}, "volume_above_measured_percent": -1.0, "vCPU_hours": 2.0, "longest_run": "Our DFT code, PBE0 relaxation (12 atoms, 128 k-points, 5 steps): 3.6 min on 16 vCPUs (Intel Xeon)"}, {"method": "r²SCAN0", "program": "our DFT code", "qualified_as": {"magnetic order": "with moments that are too faint to trust"}, "values": {"magnetic order": "ferromagnetic", "net spin moment": 0.44}, "volume_above_measured_percent": -1.2, "vCPU_hours": 3.3, "longest_run": "Our DFT code, r²SCAN0 relaxation (12 atoms, 128 k-points, spin-polarised, 6 steps): 4.6 min on 16 vCPUs (AMD EPYC)"}, {"method": "r²SCANh", "program": "our DFT code", "values": {"magnetic order": "none", "net spin moment": 0.0}, "volume_above_measured_percent": 0.0, "vCPU_hours": 1.9, "longest_run": "Our DFT code, r²SCANh single point (12 atoms, 128 k-points, spin-polarised): 2.5 min on 16 vCPUs (Intel Xeon)"}]}}